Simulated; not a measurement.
{"material": "amorphous SiO₂/largely crystalline HfO₂ with an oxide layer of 75% Sr and 25% Ho", "family": "dipole layers between amorphous silica and largely crystalline hafnia", "design": {"dopant": "Sr", "codopant": "Ho", "share": 25}, "added_cations_1e14_per_cm2": {"Ho": 1.81, "Sr": 5.44}, "method": "Learned potentials made this structure. NEP89 quenched the two films, and PET-MAD relaxed them, and then, with every mass set to 25 u, melted the middle of the stack at 5000 K, held it at 3200 K for 4.5 ps, cooled it to 1400 K in 9 ps and then to 100 K, and relaxed it. r²SCAN in our DFT code at 500 eV (PAW, Γ point, dipole correction) then relaxed it for up to 12 steps, towards 0.12 eV/Å. Atoms tagged 0 stayed where the potentials put them, and those tagged 2 moved as one body. The undoped stacks' and crystalline oxides' values were calculated beforehand in our DFT code, with the same PAW files. A threshold shift is the vacuum step of a blank, which is the same stack with a layer of HfO₂, less this stack's. The learned potential is poor for open 4f shells, so it melted Y in place of Ho, and only the DFT relaxation tells the two apart. There Ho is trivalent, with its 4f electrons held in the core, so their levels are left out of the gap.", "check_against_measurements": "This method missed its check: for six elements, differences between mean shifts were 0.32 V off, where 0.25 was allowed and predicting no change gives 0.44. That supports a large change's direction, and not its size. The other quantities are unchecked. No measured shift was compared for Ho. Measured with Sr alone, in other stacks: the most negative of five caps of unknown dose (Kirsch et al., Applied Physics Letters, 2008), whose shifts were 0.25 to 0.6 V in size (Sivasubramani et al., VLSI Symposium 2007).", "limits": "There is no silicon channel, gate metal or fixed charge, and the layer was put at the interface by hand. The potentials have no explicit long-range electrostatics. PET-MAD's energies favour large dipoles more than r²SCAN's do, so it probably exaggerates differences between layers. The slab's free faces can set its gap. The melt's height is fixed by an assumed volume for each oxide, which the added thickness mostly repeats.", "note": "This is one small glass. Its step scatters from glass to glass by 0.6 to 1.2 V, depending on the layer, so only the mean of many is a prediction. A state's shares are as our DFT code divides it among the atoms, and another division would give other shares.", "caution": "Some of these results are doubtful; see the notes after them.", "zero_of_the_shifts": "The blank only adds HfO₂ to HfO₂, which should shift nothing, yet its vacuum step lies 0.26 ± 0.05 V from that of the stack with no layer, for an unknown cause. So the zero of these shifts is unsure by about that much, and those from the blank were mostly more negative than the measured ones.", "threshold_shift_of_all_cells_V": {"mean": -0.954, "standard_error": 0.081, "cells": 128, "mean_from_the_stack_with_no_layer": -0.689}, "r2SCAN": {"vacuum_step_hafnia_less_silica_eV": 0.541, "slab_gap_eV": 3.255, "highest_filled_state_shares": {"O": 0.95, "Si": 0.0, "Hf": 0.01, "Sr": 0.02, "Ho": 0.02}, "lowest_empty_state_shares": {"O": 0.65, "Si": 0.18, "Hf": 0.0, "Sr": 0.16, "Ho": 0.0}, "threshold_shift_V": -1.937, "largest_force_left_eV_per_angstrom": 0.452, "dopants": {"Ho": {"effective_coordination_number": 4.99, "oxygen_bond_angstrom": 2.226, "share_of_its_oxygens_on_Si": 0.12, "share_of_its_oxygens_on_Hf": 0.62}, "Sr": {"effective_coordination_number": 5.24, "oxygen_bond_angstrom": 2.526, "share_of_its_oxygens_on_Si": 0.41, "share_of_its_oxygens_on_Hf": 0.56}}, "Si_O_Si_bridges": 45, "oxygens_on_one_Si": 6, "O_O_bonds": 0}, "structure_from_the_learned_potentials": {"cell_angstrom": [10.5, 10.5, 29.0], "elements": "O O Si O Si O O O O O Si Si O O O O O O O Si O O Si O O O O O Si O O O O Si O Si O Si O O Si O O O Si O O O Si O Si Si Si Si Si O O O O O O O O O Si Si Si Si O Si O Si O O O Hf O O O O O O O Hf Hf O O O O O Hf Hf O O O O O O Hf Hf O O Hf O Hf O O Hf Hf O Hf Hf O O Hf O Hf O O Hf O O O O O O Hf O Hf O O Hf O O O Hf O Hf Hf O O Hf Hf O Sr Ho Ho Sr Sr Sr O O Sr O O O Sr O O O O", "tags": "11101100100001111100010011001010101110101001101101000000001100000111111121221212111222211121221111211111122112211222122221212222112211121122211211111111111111111", "positions_angstrom": [[2.202, 3.472, 12.017], [10.199, 4.668, 9.474], [1.281, 0.758, 9.256], [2.556, 7.418, 8.685], [0.149, 1.109, 14.005], [6.576, 2.115, 12.91], [2.048, 0.667, 7.858], [3.734, 3.728, 5.925], [1.137, 9.696, 9.771], [0.396, 8.59, 7.641], [4.088, 7.032, 8.335], [5.14, 9.681, 6.806], [4.251, 5.845, 7.247], [10.496, 10.042, 14.348], [4.302, 4.193, 14.965], [7.761, 8.45, 12.772], [0.179, 7.348, 9.938], [0.755, 5.625, 11.737], [7.866, 5.01, 7.536], [4.957, 4.532, 6.609], [5.914, 10.472, 8.007], [8.336, 10.433, 9.044], [1.022, 4.642, 8.498], [4.654, 8.32, 7.545], [8.298, 1.693, 10.865], [6.65, 8.799, 10.21], [7.579, 8.41, 7.836], [7.849, 2.363, 8.275], [8.115, 2.265, 12.361], [9.134, 9.117, 5.764], [1.313, 1.08, 12.758], [1.551, 3.405, 7.586], [7.085, 4.313, 9.945], [1.189, 8.236, 8.989], [5.89, 10.284, 12.026], [10.167, 5.915, 10.536], [5.221, 7.778, 12.233], [7.139, 3.821, 8.355], [2.755, 8.198, 11.382], [9.204, 5.132, 5.393], [2.201, 4.922, 11.314], [6.347, 9.361, 5.73], [3.873, 10.435, 6.133], [2.185, 4.86, 9.655], [6.495, 8.782, 11.857], [7.524, 7.031, 5.649], [6.534, 5.513, 12.492], [10.347, 1.52, 9.17], [2.306, 0.413, 6.274], [2.224, 1.472, 10.35], [7.704, 5.474, 5.987], [7.001, 9.549, 8.831], [0.225, 5.644, 5.78], [2.143, 3.384, 6.045], [7.676, 8.526, 6.211], [5.615, 3.677, 7.826], [6.231, 4.824, 5.58], [2.024, 1.841, 5.541], [4.68, 6.834, 9.82], [8.454, 3.842, 12.236], [0.423, 7.21, 5.324], [0.58, 5.734, 7.374], [1.295, 9.807, 5.609], [1.266, 4.502, 5.216], [0.193, 8.676, 6.049], [4.002, 7.222, 11.296], [7.512, 4.933, 11.399], [8.718, 1.445, 9.332], [8.696, 6.096, 11.136], [5.381, 0.95, 12.977], [3.958, 1.532, 12.381], [2.467, 1.883, 11.9], [9.197, 6.862, 21.95], [7.079, 4.602, 15.256], [7.447, 9.615, 23.723], [5.7, 8.326, 23.344], [4.125, 8.268, 19.271], [2.202, 4.342, 21.76], [2.049, 7.831, 17.901], [3.951, 1.932, 23.782], [0.435, 2.922, 20.074], [3.958, 0.215, 20.131], [9.384, 7.875, 17.838], [9.204, 3.083, 23.348], [0.449, 0.498, 22.249], [5.705, 4.334, 21.763], [0.453, 1.932, 23.777], [3.818, 1.701, 16.463], [0.434, 8.188, 19.854], [0.299, 5.659, 16.135], [9.198, 8.327, 23.342], [9.224, 9.179, 19.549], [3.945, 9.616, 23.718], [7.449, 7.174, 23.77], [5.735, 2.801, 18.018], [2.054, 2.657, 18.188], [3.924, 5.543, 20.07], [7.256, 8.24, 19.178], [7.449, 5.743, 22.243], [7.456, 1.522, 18.367], [7.454, 0.192, 20.08], [4.319, 7.229, 16.189], [5.7, 9.492, 19.688], [7.578, 1.554, 16.356], [2.16, 9.19, 19.567], [3.946, 7.176, 23.769], [3.949, 4.371, 23.715], [2.198, 4.119, 19.668], [0.454, 1.468, 18.661], [0.445, 9.617, 23.714], [3.948, 5.745, 22.243], [7.561, 6.712, 17.811], [7.468, 5.49, 20.134], [7.453, 1.93, 23.784], [3.95, 0.498, 22.256], [0.451, 4.373, 23.711], [3.831, 6.658, 18.023], [5.703, 9.585, 21.765], [2.2, 6.864, 21.946], [5.704, 3.08, 23.35], [2.202, 1.612, 21.961], [5.628, 0.161, 18.067], [5.699, 6.858, 21.953], [2.37, 5.248, 17.946], [2.197, 9.588, 21.76], [9.202, 4.337, 21.76], [2.202, 3.084, 23.346], [5.702, 1.609, 21.968], [3.919, 1.579, 18.433], [9.31, 2.626, 18.176], [9.2, 1.613, 21.964], [7.451, 0.495, 22.257], [0.443, 5.45, 19.834], [7.425, 2.98, 19.836], [7.397, 7.402, 15.967], [2.198, 8.328, 23.339], [2.178, 0.119, 18.156], [5.74, 4.266, 19.614], [0.448, 5.747, 22.238], [7.454, 4.371, 23.718], [9.193, 9.588, 21.763], [9.155, 4.113, 19.678], [0.438, 6.504, 17.916], [0.45, 7.177, 23.765], [2.213, 3.747, 15.918], [5.686, 2.622, 15.667], [5.441, 5.855, 14.624], [3.799, 9.753, 16.088], [8.483, 9.733, 15.854], [9.132, 3.633, 15.992], [5.734, 5.714, 18.098], [9.188, 1.584, 13.353], [8.498, 6.418, 13.994], [0.503, 2.141, 15.161], [0.445, 0.17, 20.153], [8.959, 5.266, 17.985], [0.756, 9.035, 12.165], [3.982, 3.046, 19.84], [3.473, 5.743, 11.861], [9.273, 0.099, 18.12], [5.238, 0.557, 14.51]]}, "structure_after_r2SCAN": {"cell_angstrom": [10.5, 10.5, 29.0], "elements": "O O Si O Si O O O O O Si Si O O O O O O O Si O O Si O O O O O Si O O O O Si O Si O Si O O Si O O O Si O O O Si O Si Si Si Si Si O O O O O O O O O Si Si Si Si O Si O Si O O O Hf O O O O O O O Hf Hf O O O O O Hf Hf O O O O O O Hf Hf O O Hf O Hf O O Hf Hf O Hf Hf O O Hf O Hf O O Hf O O O O O O Hf O Hf O O Hf O O O Hf O Hf Hf O O Hf Hf O Sr Ho Ho Sr Sr Sr O O Sr O O O Sr O O O O", "tags": "11101100100001111100010011001010101110101001101101000000001100000111111121221212111222211121221111211111122112211222122221212222112211121122211211111111111111111", "positions_angstrom": [[2.166, 3.521, 12.044], [10.193, 4.639, 9.459], [1.25, 0.746, 9.242], [2.556, 7.418, 8.685], [-0.009, 1.066, 13.977], [6.487, 2.15, 12.654], [2.048, 0.667, 7.858], [3.734, 3.728, 5.925], [1.086, 9.699, 9.765], [0.396, 8.59, 7.641], [4.088, 7.032, 8.335], [5.14, 9.681, 6.806], [4.251, 5.845, 7.247], [10.194, 9.999, 14.072], [4.058, 4.545, 14.475], [7.644, 8.77, 12.666], [0.171, 7.328, 9.889], [0.733, 5.637, 11.698], [7.866, 5.01, 7.536], [4.957, 4.532, 6.609], [5.914, 10.472, 8.007], [8.305, 10.437, 9.123], [1.022, 4.642, 8.498], [4.654, 8.32, 7.545], [8.411, 1.821, 10.808], [6.65, 8.642, 10.103], [7.579, 8.41, 7.836], [7.849, 2.363, 8.275], [8.056, 2.379, 12.257], [9.134, 9.117, 5.764], [1.284, 1.158, 12.86], [1.551, 3.405, 7.586], [7.087, 4.319, 9.908], [1.189, 8.236, 8.989], [5.801, 10.427, 11.48], [10.153, 5.909, 10.494], [5.103, 7.971, 12.183], [7.139, 3.821, 8.355], [2.679, 8.225, 11.241], [9.204, 5.132, 5.393], [2.191, 4.958, 11.303], [6.347, 9.361, 5.73], [3.873, 10.435, 6.133], [2.186, 4.858, 9.647], [6.395, 8.902, 11.695], [7.524, 7.031, 5.649], [6.388, 5.766, 12.2], [10.332, 1.499, 9.034], [2.306, 0.413, 6.274], [2.098, 1.51, 10.372], [7.704, 5.474, 5.987], [7.001, 9.549, 8.831], [0.225, 5.644, 5.78], [2.143, 3.384, 6.045], [7.676, 8.526, 6.211], [5.615, 3.677, 7.826], [6.231, 4.824, 5.58], [2.024, 1.841, 5.541], [4.674, 6.825, 9.809], [8.312, 3.975, 12.243], [0.423, 7.21, 5.324], [0.58, 5.734, 7.374], [1.295, 9.807, 5.609], [1.266, 4.502, 5.216], [0.193, 8.676, 6.049], [3.953, 7.283, 11.238], [7.447, 5.058, 11.313], [8.732, 1.455, 9.295], [8.687, 6.156, 11.06], [5.358, 0.909, 12.666], [3.898, 1.575, 12.315], [2.387, 1.917, 11.915], [8.866, 7.119, 21.091], [6.829, 4.8, 14.805], [7.117, 9.872, 22.865], [5.369, 8.583, 22.485], [3.791, 8.521, 18.46], [1.871, 4.599, 20.901], [1.716, 8.098, 17.098], [3.621, 2.189, 22.924], [0.144, 3.144, 19.141], [3.641, 0.489, 19.271], [8.987, 8.09, 17.064], [8.873, 3.34, 22.489], [0.118, 0.755, 21.39], [5.375, 4.591, 20.904], [0.122, 2.189, 22.918], [3.554, 1.922, 15.572], [0.097, 8.423, 18.988], [-0.062, 6.107, 15.271], [8.867, 8.584, 22.483], [8.895, 9.455, 18.717], [3.614, 9.873, 22.859], [7.118, 7.431, 22.912], [5.395, 3.021, 17.227], [1.806, 2.902, 17.344], [3.574, 5.79, 19.223], [6.934, 8.483, 18.5], [7.118, 6.0, 21.385], [7.156, 1.774, 17.598], [7.118, 0.458, 19.254], [3.923, 7.509, 15.46], [5.364, 9.74, 18.856], [7.274, 1.886, 15.593], [1.815, 9.464, 18.739], [3.616, 7.433, 22.911], [3.618, 4.628, 22.857], [1.858, 4.341, 18.835], [0.163, 1.679, 17.635], [0.114, 9.874, 22.856], [3.617, 6.002, 21.385], [7.229, 6.872, 17.273], [7.136, 5.771, 19.237], [7.123, 2.187, 22.926], [3.619, 0.755, 21.397], [0.12, 4.63, 22.852], [3.455, 6.887, 17.27], [5.372, 9.842, 20.906], [1.869, 7.122, 21.087], [5.373, 3.337, 22.492], [1.871, 1.869, 21.103], [5.345, 0.369, 17.21], [5.368, 7.115, 21.095], [1.953, 5.506, 17.126], [1.866, 9.845, 20.901], [8.871, 4.594, 20.902], [1.872, 3.341, 22.487], [5.372, 1.866, 21.11], [3.6, 1.822, 17.582], [8.966, 2.844, 17.4], [8.869, 1.87, 21.105], [7.12, 0.752, 21.398], [0.121, 5.708, 19.081], [7.095, 3.253, 19.028], [6.857, 7.566, 15.425], [1.868, 8.585, 22.48], [1.917, 0.346, 17.279], [5.378, 4.476, 18.783], [0.118, 6.004, 21.379], [7.123, 4.628, 22.86], [8.863, 9.845, 20.904], [8.887, 4.313, 18.856], [0.101, 6.805, 17.172], [0.119, 7.434, 22.907], [1.965, 3.995, 15.151], [5.428, 2.969, 15.0], [5.269, 6.205, 14.245], [3.504, 9.904, 15.424], [7.622, 9.965, 15.064], [8.854, 3.78, 15.268], [5.351, 5.922, 17.28], [9.145, 1.778, 13.28], [8.427, 6.678, 13.89], [0.256, 1.948, 15.287], [0.131, 0.425, 19.22], [8.735, 5.49, 17.194], [0.644, 8.865, 12.173], [3.656, 3.282, 19.019], [3.434, 5.822, 11.834], [8.876, 0.327, 17.248], [5.398, 0.241, 14.094]]}, "notes_on_the_results": {"known_limit": "Where our DFT code holds a lanthanide's 4f shell in the core, it uses pslibrary's PAW files with an added f projector. That projector was set by agreement with VASP, so a repeat in VASP isn't wholly independent. "}, "run_times": ["melt and quench of 2 cells with the learned potential PET-MAD, 64 runs (161 atoms): 2,515 to 6,656 s each on 4 vCPUs (AMD EPYC, Intel Xeon).", "r²SCAN relaxation in our DFT code, 128 runs (161 atoms): 128 to 1,848 s each on 16 vCPUs (AMD EPYC, Intel Xeon).", "HSE06 single point in our DFT code, 4 runs (161 atoms): 502 to 836 s each on 16 vCPUs (AMD EPYC, Intel Xeon)."]}